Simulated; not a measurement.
{"formula": "In2Ga3Bi2", "space_group": "C2/m", "property": "optical response and colour of a metal", "method": {"name": "r²SCAN+rVV10", "program": "dft", "known_error": "In our tests on 21 metals, its reflectance near 633 nm missed the measured one by 4 percentage points in the median, but by 19 to 28 in copper, TiN and AuAl₂, and in an earlier test by 38 in VN."}, "notes": ["The spectrum is that of independent particles, without local fields or spin–orbit coupling. The free electrons' damping isn't calculated, but taken as 0.1 eV. The transitions between bands are smeared by 0.1 eV, and their lifetimes, which would smooth peaks and dips, are left out.", "A reflectance is a flat surface's at normal incidence, and the colour is that of its mirror reflection in daylight. They and ε are means over polarisations. The film is free-standing and has that mean ε, and the sunlight is AM1.5G. The sphere is far smaller than the wavelength, and a value for a range is a mean over photon energy.", "The lowest plasmon is taken as the first energy at which ε₁ rises through zero with an ε₂ under 2, or under 5 if that zero is sharp. The strongest peak of energy loss can lie far higher. Over 8 eV ε₁ often grazes zero, so the plasmon can be many eV wide, and another zero could have counted. Its energy hasn't been tested against measurement."], "structure": {"cell": {"a": 12.388, "b": 4.149, "c": 6.891, "beta": 100.58}, "sites": [["In", "4i", 0.1448, 0, 0.6717], ["Ga", "2a", 0, 0, 0], ["Ga", "4i", 0.2143, 0, 0.1089], ["Bi", "4i", 0.4146, 0, 0.6865]], "relaxed_in": "r²SCAN+rVV10", "starting_structure": "a calculated one from the Alexandria database"}, "values": {"unscreened_plasma_energy_of_free_electrons_eV": 6.84, "least_unscreened_plasma_energy_over_polarisations_eV": 5.72, "polarisation_of_plasmon_and_onset": "in the direction in which the crystal conducts best", "lowest_plasmon_eV": 13.01, "interband_onset_eV": null, "reflectance_percent": {"450 nm": 76, "550 nm": 78, "633 nm": 79, "650 nm": 79}, "permittivity_at_633_nm": {"ε1": -28, "ε2": 26}, "interband_ε2": {"0.5 eV": 151, "0.75 eV": 88, "1 eV": 69, "1.25 eV": 54, "1.5 eV": 40, "2 eV": 24, "3 eV": 13, "5 eV": 3.0}, "plasmonic_quality_−ε1/ε2_at_633_nm": 1.1, "colour_CIELAB": {"L*": 91, "a*": 1, "b*": 1, "C*": 1}, "sunlight_absorbed_by_an_opaque_piece_percent": 19, "daylight_through_a_10_nm_film_percent": 14, "width_of_hyperbolic_range_eV": 0.0, "absorption_of_a_small_sphere_in_water_um2_per_um3": {"400 to 700 nm": 7.8, "700 to 1350 nm": 1.8}, "mean_interband_ε2_from_800_to_2500_nm": 73}, "ground_state": {"method": "r²SCAN+rVV10", "program": "dft", "energy_above_hull_meV_per_atom": 116, "magnetic_order": "none"}, "notes_on_the_results": {"notes": ["The free electrons' plasma energy is 6.84 eV (7.4 along b, 7.2 at 3° from c and 5.7 nearly perpendicular to the bc plane). The plasmon is given for light polarised in the direction in which the crystal conducts best. With the transitions between bands, the lowest plasmon lies at 13.01 eV, where that polarisation's ε₁ rises through zero and ε₂, with the free electrons' part, is 0.30.", "For light polarised in the direction in which the crystal conducts best, the ε₂ of the transitions between bands is already over 1 at 0.3 eV, the lowest energy that is looked at, so no onset is given. A clear window, in which it stays under 1 just above the plasmon, is looked for only where the plasmon lies under 5 eV.", "At 633 nm, depending on the polarisation, the reflectance runs from 74 to 83%, a contrast of 9 points.", "The absorption of a small sphere of it in water has no strong, clear peak between 0.5 and 5 eV, but rises to 73 μm² per μm³ by 5 eV. The sphere's plasmon needs ε₁ near −3.5 and a small ε₂."]}, "run_times": {"this_property": ["r²SCAN+rVV10 single point with independent-particle optics (7 atoms, 392 k-points, 196-point k-mesh for the optics, 98 bands, k·p interpolation between the k-points): 34 s on 16 vCPUs (Intel Xeon)."]}}